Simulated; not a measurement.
{"material": "P6₃/mcm Hf₅Ge₃(10-10) on Fm-3m HoAs(100)", "family": "joints between two conductors", "design": {"substrate": "HoAs", "film": "Hf5Ge3", "fit": 1}, "method": "One abrupt interface between two stoichiometric slabs in vacuum, at 0 K, with the film strained to the substrate. Indices are on the axes of each space group's standard setting. Each crystal was relaxed beforehand in r²SCAN+rVV10 in VASP. The learned potential PET-MAD ranked its faces and endings, and with D3 chose the arrangement, and but for magnetic metals and some other magnets set the film's thinning and inner displacements and each slab's far face, which DFT holds as they are. r²SCAN+rVV10 in our DFT code (PAW, 480 eV, dipole correction) relaxed up to 6 Å on each side of the interface, and the same atoms of each slab alone, for up to three pairs of endings. The values are those of the pair with the highest work of separation less the cost of its two cuts, which is the potential's less what the bare slabs gain in DFT.", "check_against_measurements": {"summary": "The works were compared with published values for 30 pairs. The 6 pairs of solid elements, whose values rest on estimated surface energies, were 0.27 J/m² off (root mean square), but the 24 of a metal on a carbide, nitride or boride, mostly measured as liquid drops and then raised by 28% (the median by which the solid metals' calculated surface energies exceed their liquids' measured surface tensions), were 1.3 J/m² too high on average, and their differences hardly beat predicting none (1.15 against 1.26 J/m²). The work functions of 41 faces, nearly all of elements, were 0.31 eV off, and 0.11 eV too low on average. Works between other compounds, and the distance, are unchecked. About a fifth of the library was added after this comparison: most of its magnets, ordered alloys and semimetals, every crystal of over 24 atoms, and those with Pr, Nd or a noble gas.", "properties": {"work of separation": {"bar": "missed, with an error in a change of 1.18 J/m², against a bar of 0.45 and 1.44 for predicting no change", "least_change_taken_as_resolved": "1.45 J/m²"}, "contact potential": {"bar": "missed, with an error in a change of 0.41 eV, against a bar of 0.30 and 0.82 for predicting no change", "least_change_taken_as_resolved": "0.45 eV"}}}, "known_limit": "Where our DFT code holds a lanthanide's 4f shell in the core, it uses pslibrary's PAW files with an added f projector. That projector was set by agreement with VASP, so a repeat in VASP isn't wholly independent.", "warnings": ["The 4f electrons of Ho are held in the core, as for a trivalent atom, by pslibrary's PAW files with an added f projector that was set by agreement with VASP.", "Nothing tests how far the two crystals would react in time, or whether this interface could be grown. Other faces, endings or oxygen contents can give very different values."], "caution": "Some of these results are doubtful; see the notes after them.", "substrate": {"formula": "HoAs", "space_group": "Fm-3m", "lattice_lengths_A": [5.763, 5.763, 5.763], "face": "(100)", "cells_in_the_ending": 1, "outer_planes_before_relaxing": "HoAs, HoAs at 2.9 Å", "on_the_relaxed_bare_face": "each element's outermost atom lies at a depth of 0.0 Å for As and 0.2 Å for Ho", "bare_work_function_eV": 4.04}, "film": {"formula": "Hf5Ge3", "space_group": "P6_3/mcm", "lattice_lengths_A": [7.929, 7.929, 5.502], "face": "(10-10)", "cells_in_the_ending": 1, "outer_planes_before_relaxing": "Hf₂, Hf₂ at 0.6 Å, Ge₂ at 0.9 Å, Ge₂ at 2.5 Å", "on_the_relaxed_bare_face": "each element's outermost atom lies at a depth of 0.0 Å for Hf and 0.3 Å for Ge", "note": "The lattice lengths are the unstrained crystal's, and the bare levels the strained film's.", "bare_work_function_eV": 3.76}, "fit": "3 cells of Hf₅Ge₃(10-10) on 8 of HoAs(100), with [1-210] along [011], in 132.9 Å² and 160 atoms; the film is strained by +2.8% and −1.2% in the plane and −0.7% along its normal", "values": {"work_of_separation_J_per_m2": 2.26, "shortest_distance_across_A": 2.72, "contact_potential_eV": -0.28}, "standard_errors": {}, "definitions": {"work_of_separation_J_per_m2": "The energy to part the interface into two relaxed slabs, with the film still strained.", "shortest_distance_across_A": "The shortest distance between an atom of the substrate and one of the film.", "contact_potential_eV": "The film's work function less the substrate's, on the bare faces that join."}, "search": ["the learned potential PET-MAD, with D3's dispersion, relaxed 30 placings of 3 pairs of endings, and has a work of separation of 2.33 J/m² for this one", "HoAs ends, before relaxing and in one cell of its face, in HoAs, HoAs at 2.9 Å", "Hf₅Ge₃ ends, before relaxing and in one cell of its face, in Hf₂, Hf₂ at 0.6 Å, Ge₂ at 0.9 Å, Ge₂ at 2.5 Å", "the potential has no spin, and was given Y in place of Ho"], "other_endings": ["in the same DFT with Hf₅Ge₃ ending in Ge₂, Hf₂ at 0.4 Å, Hf₂ at 0.9 Å, Hf₂Ge₂ at 2.7 Å, which ranks 0.54 J/m² behind: contact potential +0.42 eV and work of separation 1.66 J/m², with a bare work function of 4.46 eV for Hf₅Ge₃ and Ge–As nearest across (its joined cell's furthest atom, of Hf, moved 0.67 Å)", "in the same DFT with Hf₅Ge₃ ending in Hf₂Ge₂, Hf₂ at 1.7 Å, Hf₂ at 2.3 Å, Ge₂ at 2.7 Å, which ranks 0.58 J/m² behind: contact potential −0.26 eV and work of separation 1.69 J/m², with a bare work function of 3.78 eV for Hf₅Ge₃ and Hf–As nearest across (its joined cell's furthest atom, of Ho, moved 0.24 Å)"], "bonding": "shortest distance across 2.72 Å (Hf–As, the film's atom first); contacts within 1.17 times their covalent radii and 0.7 Å of both atoms' shortest: Hf–As 12.0 per nm² at 2.72–3.20 Å, Hf–Ho 7.5 per nm² at 3.00–3.51 Å, Ge–Ho 4.5 per nm² at 3.11–3.49 Å", "structure": {"cell_A": [[8.151, 0.0, 0.0], [0.0, 16.301, 0.0], [0.0, 0.0, 36.0]], "symbols": "Ho As Ho As Ho As Ho As Ho As Ho As Ho As Ho As Ho As Ho As Ho As Ho As Ho As Ho As Ho As Ho As Ho As Ho As Ho As Ho As Ho As Ho As Ho As Ho As Ho As Ho As Ho As Ho As Ho As Ho As Ho As Ho As Hf Hf Ge Ge Hf Hf Hf Hf Ge Ge Ge Ge Hf Hf Hf Hf Hf Hf Ge Ge Hf Hf Hf Hf Ge Ge Ge Ge Hf Hf Hf Hf Hf Hf Ge Ge Hf Hf Hf Hf Ge Ge Ge Ge Hf Hf Hf Hf Hf Hf Ge Ge Hf Hf Hf Hf Ge Ge Ge Ge Hf Hf Hf Hf Hf Hf Ge Ge Hf Hf Hf Hf Ge Ge Ge Ge Hf Hf Hf Hf Hf Hf Ge Ge Hf Hf Hf Hf Ge Ge Ge Ge Hf Hf Hf Hf", "substrate_atoms": 64, "positions_from_the_learned_potential_A": [[2.04, 2.04, 6.65], [8.15, 0.01, 6.51], [8.15, 0.0, 9.46], [2.04, 2.04, 9.49], [2.0, 2.07, 12.39], [0.01, 0.0, 12.4], [8.15, 0.01, 15.32], [1.9, 2.16, 15.39], [2.04, 6.12, 6.65], [8.15, 4.08, 6.51], [8.15, 4.08, 9.46], [2.04, 6.12, 9.49], [2.08, 6.09, 12.39], [8.13, 4.09, 12.36], [8.1, 4.24, 15.17], [2.22, 5.96, 15.48], [2.04, 10.19, 6.65], [8.15, 8.16, 6.51], [8.15, 8.15, 9.46], [2.04, 10.19, 9.49], [2.08, 10.22, 12.39], [0.05, 8.15, 12.28], [0.34, 8.15, 15.02], [2.2, 10.33, 15.43], [2.04, 14.27, 6.65], [8.15, 12.23, 6.51], [8.15, 12.23, 9.46], [2.04, 14.27, 9.49], [2.0, 14.24, 12.39], [8.13, 12.22, 12.36], [8.07, 12.04, 15.18], [1.87, 14.12, 15.46], [6.11, 2.04, 6.65], [4.07, 0.01, 6.51], [4.07, 0.0, 9.46], [6.11, 2.04, 9.49], [6.12, 2.01, 12.38], [4.03, 0.0, 12.28], [3.76, 16.29, 15.01], [6.07, 1.86, 15.35], [6.11, 6.12, 6.65], [4.07, 4.08, 6.51], [4.07, 4.08, 9.46], [6.11, 6.12, 9.49], [6.11, 6.15, 12.38], [4.1, 4.07, 12.36], [4.16, 3.87, 15.18], [6.19, 6.3, 15.35], [6.11, 10.19, 6.65], [4.07, 8.16, 6.51], [4.07, 8.15, 9.46], [6.11, 10.19, 9.49], [6.11, 10.16, 12.38], [4.07, 8.15, 12.41], [4.08, 8.16, 15.32], [6.18, 10.01, 15.35], [6.11, 14.27, 6.65], [4.07, 12.23, 6.51], [4.07, 12.23, 9.46], [6.11, 14.27, 9.49], [6.12, 14.3, 12.38], [4.1, 12.24, 12.36], [4.15, 12.42, 15.17], [6.05, 14.46, 15.34], [0.18, 10.9, 29.41], [3.86, 8.19, 29.4], [3.0, 10.9, 29.49], [1.04, 8.19, 29.49], [5.1, 10.9, 27.81], [7.09, 8.19, 27.81], [2.02, 6.82, 27.19], [2.02, 9.54, 27.18], [4.51, 8.18, 26.82], [7.68, 10.9, 26.82], [3.61, 10.91, 25.3], [0.43, 8.18, 25.3], [6.1, 6.83, 24.93], [6.1, 9.54, 24.93], [3.03, 8.19, 24.35], [1.01, 10.9, 24.35], [4.12, 10.91, 22.64], [8.08, 8.17, 22.64], [7.02, 10.89, 22.64], [5.17, 8.2, 22.64], [0.97, 10.92, 20.93], [3.0, 8.19, 20.96], [6.06, 6.83, 20.33], [6.06, 9.54, 20.32], [0.42, 8.19, 20.01], [3.52, 10.91, 20.01], [7.69, 10.96, 18.43], [4.35, 8.18, 18.39], [1.89, 6.84, 18.05], [1.9, 9.54, 18.03], [7.0, 8.18, 17.66], [5.06, 10.84, 17.72], [0.18, 0.04, 29.41], [3.86, 13.62, 29.4], [3.0, 0.03, 29.49], [1.04, 13.62, 29.49], [5.1, 0.03, 27.81], [7.09, 13.62, 27.81], [2.02, 12.26, 27.19], [2.02, 14.98, 27.18], [4.51, 13.62, 26.82], [7.68, 0.04, 26.82], [3.61, 0.04, 25.3], [0.43, 13.62, 25.3], [6.1, 12.26, 24.93], [6.1, 14.98, 24.93], [3.03, 13.62, 24.35], [1.01, 0.03, 24.35], [4.12, 0.05, 22.64], [8.08, 13.61, 22.64], [7.02, 0.02, 22.64], [5.17, 13.63, 22.64], [1.04, 0.03, 20.95], [3.08, 13.61, 20.92], [6.1, 12.26, 20.38], [6.14, 14.98, 20.32], [0.53, 13.62, 20.01], [3.62, 0.05, 20.01], [7.85, 0.03, 18.39], [4.52, 13.56, 18.42], [2.03, 12.27, 17.96], [2.15, 14.98, 18.04], [7.15, 13.68, 17.72], [5.2, 0.03, 17.66], [0.18, 5.47, 29.41], [3.86, 2.75, 29.4], [3.0, 5.46, 29.49], [1.04, 2.75, 29.49], [5.1, 5.47, 27.81], [7.09, 2.75, 27.81], [2.02, 1.39, 27.19], [2.02, 4.11, 27.18], [4.51, 2.75, 26.82], [7.68, 5.47, 26.82], [3.61, 5.47, 25.3], [0.43, 2.75, 25.3], [6.1, 1.39, 24.93], [6.1, 4.11, 24.93], [3.03, 2.76, 24.35], [1.01, 5.46, 24.35], [4.12, 5.48, 22.64], [8.08, 2.74, 22.64], [7.02, 5.46, 22.64], [5.17, 2.76, 22.64], [0.97, 5.45, 20.93], [3.08, 2.78, 20.92], [6.13, 1.39, 20.33], [6.09, 4.11, 20.37], [0.52, 2.75, 20.02], [3.52, 5.48, 20.02], [7.68, 5.41, 18.43], [4.5, 2.81, 18.42], [2.13, 1.4, 18.0], [2.02, 4.12, 17.98], [7.13, 2.69, 17.73], [5.04, 5.53, 17.72]], "relaxed_positions_A": [[2.04, 2.04, 6.65], [8.15, 0.01, 6.51], [8.15, 0.0, 9.46], [2.04, 2.04, 9.49], [2.0, 2.07, 12.35], [0.0, 0.0, 12.37], [8.14, 0.01, 15.24], [1.9, 2.16, 15.37], [2.04, 6.12, 6.65], [8.15, 4.08, 6.51], [8.15, 4.08, 9.46], [2.04, 6.12, 9.49], [2.08, 6.09, 12.34], [8.13, 4.09, 12.33], [8.09, 4.25, 15.11], [2.19, 5.98, 15.42], [2.04, 10.19, 6.65], [8.15, 8.16, 6.51], [8.15, 8.15, 9.46], [2.04, 10.19, 9.49], [2.08, 10.22, 12.35], [0.04, 8.15, 12.27], [0.29, 8.15, 14.97], [2.18, 10.33, 15.39], [2.04, 14.27, 6.65], [8.15, 12.23, 6.51], [8.15, 12.23, 9.46], [2.04, 14.27, 9.49], [1.99, 14.24, 12.35], [8.13, 12.22, 12.33], [8.08, 12.05, 15.12], [1.89, 14.14, 15.41], [6.11, 2.04, 6.65], [4.07, 0.01, 6.51], [4.07, 0.0, 9.46], [6.11, 2.04, 9.49], [6.12, 2.02, 12.34], [4.03, 0.0, 12.27], [3.79, 16.3, 14.96], [6.05, 1.87, 15.31], [6.11, 6.12, 6.65], [4.07, 4.08, 6.51], [4.07, 4.08, 9.46], [6.11, 6.12, 9.49], [6.11, 6.14, 12.34], [4.09, 4.07, 12.33], [4.14, 3.89, 15.12], [6.18, 6.3, 15.31], [6.11, 10.19, 6.65], [4.07, 8.16, 6.51], [4.07, 8.15, 9.46], [6.11, 10.19, 9.49], [6.11, 10.17, 12.34], [4.07, 8.15, 12.38], [4.08, 8.16, 15.25], [6.17, 10.02, 15.32], [6.11, 14.27, 6.65], [4.07, 12.23, 6.51], [4.07, 12.23, 9.46], [6.11, 14.27, 9.49], [6.12, 14.29, 12.34], [4.09, 12.24, 12.33], [4.13, 12.41, 15.11], [6.05, 14.45, 15.31], [0.18, 10.9, 29.36], [3.87, 8.18, 29.35], [3.01, 10.9, 29.44], [1.04, 8.18, 29.44], [5.11, 10.9, 27.76], [7.09, 8.18, 27.76], [2.02, 6.82, 27.14], [2.02, 9.54, 27.14], [4.51, 8.18, 26.77], [7.69, 10.9, 26.77], [3.62, 10.9, 25.25], [0.43, 8.18, 25.25], [6.1, 6.82, 24.88], [6.1, 9.54, 24.88], [3.04, 8.19, 24.3], [1.01, 10.89, 24.3], [4.12, 10.91, 22.59], [8.08, 8.17, 22.59], [7.02, 10.89, 22.59], [5.18, 8.2, 22.59], [0.99, 10.91, 20.9], [3.0, 8.19, 20.92], [6.06, 6.83, 20.28], [6.06, 9.54, 20.27], [0.42, 8.18, 19.97], [3.53, 10.91, 19.96], [7.71, 10.94, 18.38], [4.35, 8.18, 18.35], [1.9, 6.83, 17.99], [1.9, 9.54, 17.97], [7.0, 8.18, 17.61], [5.07, 10.85, 17.67], [0.18, 0.03, 29.36], [3.87, 13.62, 29.35], [3.01, 0.03, 29.44], [1.04, 13.62, 29.44], [5.11, 0.03, 27.76], [7.09, 13.62, 27.76], [2.02, 12.26, 27.14], [2.02, 14.97, 27.14], [4.51, 13.62, 26.77], [7.69, 0.03, 26.77], [3.62, 0.04, 25.25], [0.43, 13.61, 25.25], [6.1, 12.26, 24.88], [6.1, 14.98, 24.88], [3.04, 13.62, 24.3], [1.01, 0.03, 24.3], [4.12, 0.04, 22.59], [8.08, 13.6, 22.59], [7.02, 0.02, 22.59], [5.18, 13.63, 22.59], [1.05, 0.03, 20.92], [3.06, 13.61, 20.89], [6.1, 12.26, 20.3], [6.14, 14.98, 20.27], [0.52, 13.61, 19.96], [3.63, 0.04, 19.97], [7.86, 0.03, 18.35], [4.5, 13.57, 18.38], [2.03, 12.26, 17.9], [2.16, 14.98, 17.98], [7.14, 13.66, 17.67], [5.2, 0.03, 17.61], [0.18, 5.47, 29.36], [3.87, 2.75, 29.35], [3.01, 5.46, 29.44], [1.04, 2.75, 29.44], [5.11, 5.47, 27.76], [7.09, 2.75, 27.76], [2.02, 1.39, 27.14], [2.02, 4.11, 27.14], [4.51, 2.75, 26.77], [7.69, 5.47, 26.77], [3.62, 5.47, 25.25], [0.43, 2.75, 25.25], [6.1, 1.39, 24.88], [6.1, 4.11, 24.88], [3.04, 2.75, 24.3], [1.01, 5.46, 24.3], [4.12, 5.48, 22.59], [8.08, 2.74, 22.59], [7.02, 5.46, 22.59], [5.18, 2.76, 22.59], [0.99, 5.45, 20.9], [3.06, 2.76, 20.89], [6.14, 1.39, 20.28], [6.1, 4.11, 20.3], [0.52, 2.76, 19.97], [3.53, 5.46, 19.96], [7.7, 5.42, 18.38], [4.49, 2.79, 18.37], [2.15, 1.39, 17.96], [2.02, 4.11, 17.9], [7.13, 2.7, 17.68], [5.06, 5.51, 17.67]], "largest_force_eV_per_A": 0.015}, "notes_on_the_results": {"warnings": ["HoAs has few states at its Fermi level, which its faces, strain or doping can therefore move, and it's calculated without spin–orbit coupling."]}, "run_times": ["structure search with the learned potential PET-MAD and D3 (160 atoms): 198 s on 16 vCPUs (AMD EPYC).", "r²SCAN+rVV10 relaxation of a slab in our DFT code, 7 runs (64 to 160 atoms): 138 to 1,201 s each on 16 vCPUs (AMD EPYC).", "r²SCAN+rVV10 single point of a slab in our DFT code, 6 runs (96 to 160 atoms): 229 to 1,975 s each on 60 vCPUs (Intel Xeon).", "r²SCAN+rVV10 single point of a slab in our DFT code (64 atoms): 225 s on 16 vCPUs (AMD EPYC)."]}